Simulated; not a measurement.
{"formula": "SrPdTeO6", "space_group": "P312", "property": "surface energy and band edges", "of": {"face": "(1 1 -2 2)", "termination": "O, with 2 O at 0.21 Å beneath it as cut"}, "method": {"name": "r²SCAN on a slab, with HSE06 for the band edges that are marked so", "program": "dft"}, "notes": ["The cut breaks 5.9 Pd–O (2.00 Å), 5.9 Te–O (1.94 Å) and 3.0 Sr–O (2.52 Å) bonds per nm², for the two new faces together.", "The slab is bare and stoichiometric. A learned potential (PET-OMat) chose its cut and starting positions, from which r²SCAN relaxed it, with its middle held.", "The values leave out spin–orbit coupling.", "The remaining notes are on the crystal's structure and ground state.", "In our tests on compounds of Rh, Ir, Pd, Pt or Au with oxygen or a halogen, the gap in r²SCAN was typically 30 to 50% narrower than HSE06's, which may itself be too wide."], "caution": "Some of these results are doubtful; see the notes after them.", "structure": {"cell": {"a": 5.193, "c": 5.425}, "sites": [["Sr", "1a", 0, 0, 0], ["Pd", "1d", "1/3", "2/3", 0.5], ["Te", "1f", "2/3", "1/3", 0.5], ["O", "6l", 0.3756, 0.0094, 0.7004]], "relaxed_in": "r²SCAN", "starting_structure": "a calculated one, made by putting other elements into a structure from the Materials Project or the Crystallography Open Database and relaxing it with the learned potential PET-OMat", "slab": {"atoms": 81, "thickness_A": 16.9, "surface_cell": {"a": 7.51, "b": 8.99, "gamma": 90.0}}}, "values": {"surface_energy_J_per_m2": null, "ionisation_energy_eV": null, "electron_affinity_eV": null}, "ground_state": {"method": "r²SCAN", "program": "dft", "energy_above_hull_meV_per_atom": 0, "magnetic_order": "none"}, "notes_on_the_results": {"notes": ["Relaxing forms new O–O bonds of 1.27 Å, as in O₂ or its anion, but the run has none of the spin that those have. So its figures are unreliable, and none is given as a value."], "on_the_method": {"known_error": "None applies, since it gives no value."}}, "run_times": {"this_property": ["The learned potential PET-OMat, first guess at the structure, which DFT may not use (9 atoms): 6 s on 4 vCPUs (AMD EPYC).", "The learned potential PET-OMat, screening and relaxations of candidate slabs, 5 runs (at most 128 atoms): from 97 s (1 face) to 8.5 min (13 faces) on 16 vCPUs (AMD EPYC), summing to 18 min.", "r²SCAN single point, 19 runs: from 14 s (54 atoms, 6 k-points, cell with vacuum) to 6.1 min (90 atoms, 48 k-points, cell with vacuum) on 16 vCPUs, summing to 23 min.", "r²SCAN single point, 6 runs: from 10 s (9 atoms, 84 k-points) to 66 s (36 atoms, 6 k-points, cell with vacuum) on 4 vCPUs, summing to 3.1 min.", "r²SCAN single point, 5 runs: from 15 s (9 atoms, 288 k-points) to 2.8 min (9 atoms, 1,672 k-points) on 4 vCPUs, summing to 6.7 min.", "r²SCAN relaxation in a fixed cell, 2 runs (54 atoms, cell with vacuum): 25 s (8 k-points, 6 steps) and 62 s (6 k-points, 9 steps) on 16 vCPUs (AMD EPYC).", "r²SCAN relaxation in a fixed cell, 8 runs (cell with vacuum): from 24 s (36 atoms, 6 k-points, 8 steps) to 85 s (81 atoms, 9 k-points, 9 steps) on 16 vCPUs, summing to 6.9 min.", "r²SCAN single point with band energies, 5 runs (cell with vacuum): from 58 s (54 atoms, 24 k-points, bands at 22 k-points) to 1.8 min (81 atoms, 16 k-points, bands at 16 k-points) on 16 vCPUs (AMD EPYC), summing to 7.4 min.", "r²SCAN single point with band energies, 2 runs (9 atoms, bands at 1 k-point): 5 s (81 k-points) and 5 s (4×4×4 k-mesh) on 4 vCPUs (AMD EPYC).", "HSE06 single point with band energies (9 atoms, 81 k-points, bands at 3 k-points): 24 s on 16 vCPUs (Intel Xeon).", "HSE06 single point, 5 runs (6 k-points, cell with vacuum): from 64 s (36 atoms) to 2.4 min (54 atoms) on 16 vCPUs, summing to 8.3 min.", "Together these used 18 vCPU-hours.", "These runs were for 8 cuts of its faces together."]}}